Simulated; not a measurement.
{"formula": "HfNbV4", "space_group": "F-43m", "property": "electric field gradients and quadrupole couplings", "method": {"name": "r²SCAN", "program": "dft", "known_error": "In our tests on 74 crystals, none a known magnet or with a U, 83 quadrupole couplings lay typically 10% from the measured ones, but small ones can be far off, and in four salts with nearly degenerate d orbitals Fe's Mössbauer splittings were mostly 1.6 to 3 times too large."}, "notes": ["The gradients are for atoms at rest. Vzz is the tensor's principal value of largest size. A coupling is the size of eQVzz/h, for the isotope's tabulated quadrupole moment Q (Stone, IAEA, INDC(NDS)-0833, 2021).", "Spin–orbit coupling is left out, which can move the gradients at and beside Hf. In our tests it moved some heavy elements' by next to nothing, and Bi's in Bi₂Se₃ by over half.", "The gradients are those of the magnetic state, whose order, uneven filling of the orbitals or slight distortion can give a site a gradient or an asymmetry that the structure's symmetry forbids. Where it makes a site's atoms differ, the largest is given. An NQR line leaves out the hyperfine field of that order, which would split it."], "caution": "The crystal's structure or ground state is in some doubt; see the notes after the results.", "structure": {"cell": {"a": 7.208}, "sites": [["Hf", "4a", 0, 0, 0], ["Nb", "4c", 0.25, 0.25, 0.25], ["V", "16e", 0.6252, 0.6252, 0.6252]], "relaxed_in": "r²SCAN", "starting_structure": "a calculated one from the Alexandria database"}, "values": {"sites": {"Hf": {"Vzz_1e21_V_per_m2": 0.0}, "Nb": {"Vzz_1e21_V_per_m2": 0.0}, "V": {"Vzz_1e21_V_per_m2": 1.72, "asymmetry": 0.0, "Vzz_axis": "along ⟨111⟩", "isotope": "51V", "quadrupole_coupling_size_MHz": 2.16, "highest_NQR_line_MHz": 0.463}}}, "ground_state": {"method": "r²SCAN", "program": "dft", "energy_above_hull_meV_per_atom": 30, "magnetic_order": "ferromagnetic", "kind_of_order_is_decided_in_this_method": false}, "notes_on_the_results": {"notes": ["Among the atoms of V, Vzz lies along 4 different directions.", "By Löwdin's projections, V's d orbitals hold 4.01 electrons, and dxy + dx²−y² − (dxz + dyz)/2 − dz² is −0.18, with z along the axis of Vzz. These counts move charge from anions to cations, so they compare only between sites with like neighbours, and to about 0.03 electron. A positive imbalance makes Vzz more positive, but uneven p orbitals, which aren't counted, often outweigh it.", "The remaining notes are on the crystal's structure and ground state.", "The magnetic order is undecided, since the lowest states are too close to rank with confidence. DFT often gives a metal weak moments that the real one lacks, so this one's may not be real."]}, "run_times": {"this_property": ["r²SCAN single point with electric field gradients (6 atoms, 16×16×16 k-mesh, spin-polarised): 28 s on 16 vCPUs (AMD EPYC).", "r²SCAN single point with electric field gradients (6 atoms, 2,000 k-points, spin-polarised): 47 s on 4 vCPUs (AMD EPYC).", "r²SCAN single point (6 atoms, 1,024 k-points, spin-polarised): 46 s on 4 vCPUs (AMD EPYC).", "Together these used 14 vCPU-minutes."]}}